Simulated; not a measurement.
{"formula": "FeAs4", "space_group": "C2/c", "property": "spin–orbit splittings at the band edges", "method": {"name": "r²SCAN with spin–orbit coupling", "program": "dft", "known_error": "In our tests on 11 semiconductors with no atom heavier than tellurium, r²SCAN's split-off energies were typically 5% under the measured ones (in Carrier and Wei, arXiv:cond-mat/0403409), while its gaps are usually too narrow, and its spin splittings have had only one test against measurement (Sakano et al., arXiv:1205.3005)."}, "notes": ["The bands, and so the gap, were made self-consistent with spin–orbit coupling, with no atom moved.", "The crystal has an inversion, which with time reversal keeps every level twofold, so no band's spins are split.", "Coordinates of k are in the reciprocal axes of the conventional cell.", "The remaining notes are on the crystal's structure and ground state.", "r²SCAN puts the magnetic metals Cr, Fe and Co too low in energy beside many of their compounds, so one that has been made can seem unstable, most of all where that element is among its competing phases."], "caution": "The crystal's structure or ground state is in some doubt; see the notes after the results.", "values": {"r²SCAN_gap_without_the_coupling_eV": 0.5, "r²SCAN_gap_with_the_coupling_eV": 0.49, "valence_top_at": "near k = (0.56, 0.02, 0.4)", "conduction_bottom_at": "zone-boundary point k = (0, 1, 0)", "valence_spin_splitting_meV": 0, "valence_spin_splitting_coefficient_α_eV_Å": 0, "conduction_spin_splitting_meV": 0, "conduction_spin_splitting_coefficient_α_eV_Å": 0}, "structure": {"cell": {"a": 5.477, "b": 11.108, "c": 11.899, "beta": 92.05}, "sites": [["Fe", "4c", 0.25, 0.25, 0], ["Fe", "4e", 0, 0.5808, 0.25], ["As", "8f", 0.0348, 0.4027, 0.553], ["As", "8f", 0.0575, 0.107, 0.5224], ["As", "8f", 0.2034, 0.2302, 0.2029], ["As", "8f", 0.2059, 0.0671, 0.7178]], "relaxed_in": "r²SCAN", "starting_structure": "a guess, made by putting other elements into another crystal's structure, and relaxing or resizing it with learned potentials"}, "ground_state": {"method": "r²SCAN", "program": "dft", "energy_above_hull_meV_per_atom": 17, "magnetic_order": "none"}, "notes_on_the_results": {"notes": ["Without the coupling, neither edge is a threefold level that lies clear of the other bands, so no split-off energy is given.", "The remaining notes are on the crystal's structure and ground state.", "In r²SCAN, a gap as narrow as this crystal's is often half the real one, or less."]}, "run_times": {"this_property": ["r²SCAN+SOC single point with band energies (20 atoms, 50 k-points, with a search for the band edges over many further k-points): 67 s on 16 vCPUs (Intel Xeon)."]}}